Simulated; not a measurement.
{"formula": "ZrTeSe4", "space_group": "C2/m", "property": "refractive index and optical absorption", "method": {"name": "r²SCAN+rVV10 by independent particles, moved to HSE06's gap, without excitons, local fields, phonons or spin–orbit coupling", "program": "dft", "known_error": "In our tests on 54 crystals with direct gaps over 1.2 eV, it missed the refractive index measured below the gap by 3% on average, while Abbe numbers were about a quarter too high, and absorption near the edge was often only half the measured."}, "notes": ["Local fields would lower the index and the absorption most for light polarised perpendicular to its layers. In our tests on four layered semiconductors, that index less the one within the layers was 0.2 to 0.6 too high, so a large birefringence may be half the real one, and a small one many times too small or of the wrong sign. If p, d or f levels of Te form a band edge, spin–orbit coupling mixes them, which can shrink the spread between polarisations.", "Coordinates of k are in the reciprocal axes of the conventional cell.", "The remaining notes are on the crystal's structure and ground state.", "Without spin–orbit coupling, a narrow gap in r²SCAN+rVV10 of a compound of Sb, Te, Hg or Tl can be too wide as well as too narrow.", "With spin–orbit coupling a gap in r²SCAN+rVV10 is usually too narrow, so it needn't be nearer the real one than the gap without."], "caution": "Some of these results are doubtful; see the notes after them.", "structure": {"cell": {"a": 13.99, "b": 3.855, "c": 6.821, "beta": 118.74}, "sites": [["Zr", "2a", 0, 0, 0], ["Te", "2d", 0, 0.5, 0.5], ["Se", "4i", 0.1309, 0, 0.808], ["Se", "4i", 0.374, 0, 0.7133]], "relaxed_in": "r²SCAN+rVV10", "starting_structure": "a calculated one from the Alexandria database"}, "values": {"refractive_index_at_long_wavelengths": 3.95, "electronic_permittivity": 15.6, "refractive_index_at_589_nm": 4.55, "refractive_index_at_589_nm_by_polarisation": {"at 9° from c": 4.39, "nearly perpendicular to the bc plane": 3.97, "along b": 5.43}, "birefringence_at_long_wavelengths": 1.1, "birefringence_at_589_nm": 1.463, "abbe_number": null, "onset_of_direct_absorption_at_1_per_μm_eV": 1.24, "onset_above_band_gap_eV": 0.28, "onset_of_direct_absorption_at_10_per_μm_eV": 1.51, "direct_absorption_at_589_nm_per_μm": 55, "efficiency_of_an_ideal_solar_cell_0.5_μm_thick_by_direct_absorption_percent": 25.8}, "ground_state": {"method": "r²SCAN+rVV10", "program": "dft", "energy_above_hull_meV_per_atom": 65, "magnetic_order": "none"}, "notes_on_the_results": {"notes": ["Every transition is moved up by 0.24 eV, which makes the least direct gap 0.96 eV, as in HSE06. That is also its band gap.", "The transition across r²SCAN+rVV10's least direct gap, at the zone-boundary point k = (0, 0, 0.5), is allowed: its Kane energy 2|p|²/m is 2.09 eV, as a mean over polarisations.", "Some polarisation reaches 1 per μm at 1.00 eV, and at 1.55 eV all of them do, a spread of 0.55 eV. The first polarisation lies at 16° from c and the last nearly perpendicular to the bc plane, 78° apart.", "Up to 8 eV, the mean ε₂, smoothed by 0.1 eV, has peaks of 22 at 2.1 eV and 19 at 3.3 eV.", "Light of 589 nm lies above the direct gap, so the index there is the real part of a complex one, which we haven't tested and which can change fast with the wavelength. The mean index doesn't rise from 656 nm to 486, where it is 5.11 and 3.28, so it has no Abbe number.", "Sunlight (AM1.5G) offers 50.7 mA/cm² above the band gap of 0.96 eV, of which a film 500 nm thick on a mirror, with no reflection at its front, absorbs 42.3. With only the radiative loss of a perfect absorber with that gap, a film's efficiency would be 25.8%.", "Spin–orbit coupling, which is left out, narrows the least direct gap by 0.15 eV, and may move the onsets by as much.", "The onsets share the error of HSE06's gap. In our tests on 27 semiconductors to which it gave under 1 eV, HSE06 missed the measured gap by 0.2 eV on average."]}, "run_times": {"this_property": ["HSE06 single point with band energies (6 atoms, 108 k-points, bands at 3 k-points): 18 s on 16 vCPUs (AMD EPYC).", "r²SCAN+rVV10 single point with independent-particle optics (6 atoms, 200 k-points, 100-point k-mesh for the optics, 81 bands, k·p interpolation between the k-points): 48 s on 4 vCPUs (Intel Xeon).", "r²SCAN+rVV10 single point with independent-particle optics (6 atoms, 200 k-points, 1 k-point for the optics, 15 empty bands): 32 s on 4 vCPUs (Intel Xeon).", "Together these used 10 vCPU-minutes."]}}